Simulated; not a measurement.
{"material": "Si₀.₄₃₇₅Ge₀.₅₆₂₅/Si₀.₆₈₇₅Ge₀.₃₁₂₅ on Si(001)", "family": "junctions of silicon, germanium and tin", "design": {"substrate": "Si", "face": "001", "first": "Si0.4375Ge0.5625", "second": "Si0.6875Ge0.3125"}, "junction": "Si₀.₄₃₇₅Ge₀.₅₆₂₅/Si₀.₆₈₇₅Ge₀.₃₁₂₅ on Si(001)", "substrate": "Si", "face": "001", "method": "VASP. Each layer is strained to the substrate's lattice and relaxed in r²SCAN+rVV10. Its band edges are HSE06's, plus the shift that spin–orbit coupling gives the valence edge in r²SCAN. A superlattice of the two, relaxed in r²SCAN, lines them up. An alloy's conduction edge is the centre of its lowest unfolded valley. Its valence edge comes from the centre of its cell's three top levels, split again by the standard three-band formula, with its parents' calculated splitting under this strain and the cell's own strength of spin–orbit coupling.", "check_against_measurements": {"summary": "Against 19 measured junctions on (001), the barrier for holes missed by 0.10 eV on average, which passed narrowly. Most were measured by only one laboratory each, 17 have pure silicon as one side, and only three differ in tin, by up to 10%. The four barriers for electrons all join silicon to alloys with at most 35% germanium, so those in germanium-rich or tin alloys are unchecked, as are junctions of germanium with its tin alloys, the (110) face and the gaps.", "properties": {"barrier for holes": {"bar": "met", "least_change_taken_as_resolved": "0.2 eV"}, "barrier for electrons": {"bar": "missed, with only four measured junctions against the six needed, though those were 0.05 eV off on average", "least_change_taken_as_resolved": "0.2 eV"}}}, "limits": "The atoms are at rest and the interfaces abrupt. Each layer is taken as coherent and uniform, whether or not it could be grown so. This method's gaps are mostly too small, by up to about 0.3 eV in cubic III–V compounds, 0.5 in cubic II–VI ones and 0.9 in ZnO, so it can close a narrow gap that is really open. Against the centre of the top levels in cells of 256 atoms, in r²SCAN without spin–orbit coupling, an alloy's valence edge was mostly within 0.04 eV, but up to 0.12 too low in alloys of very unlike anions, whose highest, partly localised level lay up to 0.18 above it. The small cell also mixes the valleys, so the conduction edge can lie 0.3 eV above the cell's lowest level, and is then uncertain by about 0.1.", "definition": "A barrier is the step in energy that a carrier meets in passing from the first layer into the second, as the mean of the superlattice's two interfaces. For electrons it is the second layer's conduction edge less the first's, and for holes the first layer's valence edge less the second's.", "barriers_eV": {"HSE06": {"electrons": -0.096, "holes": 0.238}, "HSE06 with spin–orbit coupling": {"electrons": -0.096, "holes": 0.258}}, "alignment_as_calculated": "of type II, with electrons in the second layer and holes in the first, whose edges lie 0.64 eV apart, though its smaller barrier is near enough to zero for the method's error to change the type", "first_layer": {"material": "Si0.4375Ge0.5625", "cell": "one special quasirandom structure of 32 atoms", "unstrained_a_by_Vegards_law_A": 5.555, "mean_strain_in_plane_percent": -2.21, "strain_along_growth_axis_percent": 1.36, "mean_tensile_stress_in_plane_GPa": -3.6, "mean_bond_lengths_A": {"Ge–Ge": 2.417, "Si–Ge": 2.376, "Si–Si": 2.338}, "band_gap_eV": {"HSE06": 0.798, "HSE06 with spin–orbit coupling": 0.733}, "HSE06_valleys_above_conduction_edge_eV": {"Δ": [0.0, 0.0, 0.31], "X": [0.14, 0.14, 0.43], "L": [0.56, 0.58, 0.57, 0.54], "Γ": [1.69]}, "splitting_of_top_two_valence_bands_from_its_parents_under_this_strain_eV": 0.1, "small_cells_own_highest_level_above_the_valence_edge_eV": 0.002, "structure_before_relaxing": {"cell_A": [[7.682, 0.0, 0.0], [0.0, 7.682, 0.0], [0.0, 0.0, 11.346]], "symbols": ["Si", "Ge", "Ge", "Si", "Si", "Si", "Ge", "Si", "Ge", "Ge", "Si", "Si", "Ge", "Ge", "Si", "Ge", "Ge", "Si", "Ge", "Si", "Ge", "Si", "Ge", "Ge", "Ge", "Ge", "Si", "Ge", "Ge", "Si", "Si", "Ge"], "positions_A": [[0.0, 0.0, 0.709], [1.92, 0.0, 2.127], [1.92, 1.92, 3.546], [0.0, 1.92, 4.964], [0.0, 0.0, 6.382], [1.92, 0.0, 7.801], [1.92, 1.92, 9.219], [0.0, 1.92, 10.637], [0.0, 3.841, 0.709], [1.92, 3.841, 2.127], [1.92, 5.762, 3.546], [0.0, 5.762, 4.964], [0.0, 3.841, 6.382], [1.92, 3.841, 7.801], [1.92, 5.762, 9.219], [0.0, 5.762, 10.637], [3.841, 0.0, 0.709], [5.762, 0.0, 2.127], [5.762, 1.92, 3.546], [3.841, 1.92, 4.964], [3.841, 0.0, 6.382], [5.762, 0.0, 7.801], [5.762, 1.92, 9.219], [3.841, 1.92, 10.637], [3.841, 3.841, 0.709], [5.762, 3.841, 2.127], [5.762, 5.762, 3.546], [3.841, 5.762, 4.964], [3.841, 3.841, 6.382], [5.762, 3.841, 7.801], [5.762, 5.762, 9.219], [3.841, 5.762, 10.637]]}, "structure_after_relaxing": {"cell_A": [[7.682, 0.0, 0.0], [0.0, 7.682, 0.0], [0.0, 0.0, 11.261]], "symbols": ["Si", "Ge", "Ge", "Si", "Si", "Si", "Ge", "Si", "Ge", "Ge", "Si", "Si", "Ge", "Ge", "Si", "Ge", "Ge", "Si", "Ge", "Si", "Ge", "Si", "Ge", "Ge", "Ge", "Ge", "Si", "Ge", "Ge", "Si", "Si", "Ge"], "positions_A": [[-0.029, 0.014, 0.704], [1.887, -0.02, 2.116], [1.914, 1.913, 3.576], [-0.008, 1.889, 4.97], [-0.001, -0.014, 6.335], [1.888, -0.023, 7.725], [1.882, 1.88, 9.151], [-0.01, 1.889, 10.579], [-0.0, 3.828, 0.676], [1.908, 3.864, 2.146], [1.884, 5.773, 3.544], [-0.007, 5.795, 4.918], [-0.03, 3.855, 6.305], [1.909, 3.861, 7.751], [1.911, 5.796, 9.122], [-0.007, 5.797, 10.524], [3.871, -0.016, 0.732], [5.795, -0.022, 2.117], [5.769, 1.88, 3.547], [3.85, 1.906, 4.947], [3.841, 0.012, 6.363], [5.793, -0.021, 7.725], [5.8, 1.914, 9.122], [3.849, 1.909, 10.552], [3.841, 3.858, 0.704], [5.774, 3.862, 2.145], [5.799, 5.797, 3.519], [3.848, 5.773, 4.888], [3.872, 3.826, 6.334], [5.775, 3.863, 7.749], [5.771, 5.77, 9.097], [3.848, 5.775, 10.494]]}}, "second_layer": {"material": "Si0.6875Ge0.3125", "cell": "one special quasirandom structure of 32 atoms", "unstrained_a_by_Vegards_law_A": 5.5, "mean_strain_in_plane_percent": -1.24, "strain_along_growth_axis_percent": 0.69, "mean_tensile_stress_in_plane_GPa": -2.0, "mean_bond_lengths_A": {"Ge–Ge": 2.417, "Si–Ge": 2.381, "Si–Si": 2.345}, "band_gap_eV": {"HSE06": 0.94, "HSE06 with spin–orbit coupling": 0.896}, "HSE06_valleys_above_conduction_edge_eV": {"Δ": [0.0, 0.0, 0.15], "X": [0.12, 0.11, 0.25], "L": [0.8, 0.81, 0.81, 0.8], "Γ": [2.15]}, "splitting_of_top_two_valence_bands_from_its_parents_under_this_strain_eV": 0.064, "small_cells_own_highest_level_above_the_valence_edge_eV": -0.001, "structure_before_relaxing": {"cell_A": [[7.682, 0.0, 0.0], [0.0, 7.682, 0.0], [0.0, 0.0, 11.129]], "symbols": ["Si", "Si", "Ge", "Si", "Ge", "Si", "Si", "Si", "Si", "Si", "Si", "Si", "Si", "Ge", "Si", "Si", "Ge", "Si", "Ge", "Si", "Si", "Si", "Si", "Si", "Si", "Ge", "Ge", "Ge", "Ge", "Ge", "Si", "Si"], "positions_A": [[0.0, 0.0, 0.696], [1.92, 0.0, 2.087], [1.92, 1.92, 3.478], [0.0, 1.92, 4.869], [0.0, 0.0, 6.26], [1.92, 0.0, 7.651], [1.92, 1.92, 9.043], [0.0, 1.92, 10.434], [0.0, 3.841, 0.696], [1.92, 3.841, 2.087], [1.92, 5.762, 3.478], [0.0, 5.762, 4.869], [0.0, 3.841, 6.26], [1.92, 3.841, 7.651], [1.92, 5.762, 9.043], [0.0, 5.762, 10.434], [3.841, 0.0, 0.696], [5.762, 0.0, 2.087], [5.762, 1.92, 3.478], [3.841, 1.92, 4.869], [3.841, 0.0, 6.26], [5.762, 0.0, 7.651], [5.762, 1.92, 9.043], [3.841, 1.92, 10.434], [3.841, 3.841, 0.696], [5.762, 3.841, 2.087], [5.762, 5.762, 3.478], [3.841, 5.762, 4.869], [3.841, 3.841, 6.26], [5.762, 3.841, 7.651], [5.762, 5.762, 9.043], [3.841, 5.762, 10.434]]}, "structure_after_relaxing": {"cell_A": [[7.682, 0.0, 0.0], [0.0, 7.682, 0.0], [0.0, 0.0, 11.075]], "symbols": ["Si", "Si", "Ge", "Si", "Ge", "Si", "Si", "Si", "Si", "Si", "Si", "Si", "Si", "Ge", "Si", "Si", "Ge", "Si", "Ge", "Si", "Si", "Si", "Si", "Si", "Si", "Ge", "Ge", "Ge", "Ge", "Ge", "Si", "Si"], "positions_A": [[0.004, 0.001, 0.683], [1.889, -0.02, 2.068], [1.917, 1.92, 3.451], [0.005, 1.936, 4.865], [0.007, -0.003, 6.252], [1.94, 0.004, 7.65], [1.914, 1.896, 9.023], [0.007, 1.907, 10.388], [0.027, 3.84, 0.651], [1.919, 3.86, 2.045], [1.892, 5.761, 3.428], [0.029, 5.745, 4.845], [0.005, 3.844, 6.205], [1.888, 3.838, 7.645], [1.917, 5.787, 9.018], [0.003, 5.776, 10.384], [3.837, -0.004, 0.689], [5.793, 0.004, 2.048], [5.765, 1.894, 3.474], [3.836, 1.886, 4.861], [3.834, 0.021, 6.273], [5.742, 0.0, 7.646], [5.768, 1.901, 9.028], [3.833, 1.936, 10.369], [3.811, 3.844, 0.655], [5.76, 3.836, 2.023], [5.791, 5.785, 3.45], [3.811, 5.799, 4.839], [3.839, 3.821, 6.224], [5.796, 3.842, 7.639], [5.765, 5.783, 9.023], [3.837, 5.745, 10.363]]}}, "superlattice_before_relaxing": {"cell_A": [[7.682, 0.0, 0.0], [0.0, 7.682, 0.0], [0.0, 0.0, 33.505]], "symbols": ["Si", "Ge", "Ge", "Si", "Si", "Si", "Ge", "Si", "Ge", "Ge", "Si", "Si", "Ge", "Ge", "Si", "Ge", "Ge", "Si", "Ge", "Si", "Ge", "Si", "Ge", "Ge", "Ge", "Ge", "Si", "Ge", "Ge", "Si", "Si", "Ge", "Si", "Ge", "Ge", "Si", "Ge", "Ge", "Si", "Si", "Ge", "Si", "Ge", "Si", "Ge", "Ge", "Si", "Ge", "Si", "Si", "Ge", "Si", "Ge", "Si", "Si", "Si", "Si", "Si", "Si", "Si", "Si", "Ge", "Si", "Si", "Ge", "Si", "Ge", "Si", "Si", "Si", "Si", "Si", "Si", "Ge", "Ge", "Ge", "Ge", "Ge", "Si", "Si", "Si", "Si", "Ge", "Si", "Si", "Si", "Si", "Si", "Ge", "Si", "Ge", "Si", "Si", "Ge", "Ge", "Ge"], "positions_A": [[7.653, 0.014, 0.704], [1.887, 7.662, 2.116], [1.914, 1.913, 3.576], [7.674, 1.889, 4.97], [7.681, 7.668, 6.335], [1.888, 7.659, 7.725], [1.882, 1.88, 9.151], [7.672, 1.889, 10.579], [7.682, 3.828, 0.676], [1.908, 3.864, 2.146], [1.884, 5.773, 3.544], [7.675, 5.795, 4.918], [7.652, 3.855, 6.305], [1.909, 3.861, 7.751], [1.911, 5.796, 9.122], [7.675, 5.797, 10.524], [3.871, 7.666, 0.732], [5.795, 7.66, 2.117], [5.769, 1.88, 3.547], [3.85, 1.906, 4.947], [3.841, 0.012, 6.363], [5.793, 7.661, 7.725], [5.8, 1.914, 9.122], [3.849, 1.909, 10.552], [3.841, 3.858, 0.704], [5.774, 3.862, 2.145], [5.799, 5.797, 3.519], [3.848, 5.773, 4.888], [3.872, 3.826, 6.334], [5.775, 3.863, 7.749], [5.771, 5.77, 9.097], [3.848, 5.775, 10.494], [7.653, 0.014, 11.965], [1.887, 7.662, 13.377], [1.914, 1.913, 14.838], [7.674, 1.889, 16.231], [7.682, 3.828, 11.937], [1.908, 3.864, 13.407], [1.884, 5.773, 14.805], [7.675, 5.795, 16.179], [3.871, 7.666, 11.993], [5.795, 7.66, 13.378], [5.769, 1.88, 14.808], [3.85, 1.906, 16.208], [3.841, 3.858, 11.965], [5.774, 3.862, 13.407], [5.799, 5.797, 14.78], [3.848, 5.773, 16.149], [0.004, 0.001, 17.575], [1.889, 7.662, 18.959], [1.917, 1.92, 20.343], [0.005, 1.936, 21.757], [0.007, 7.679, 23.144], [1.94, 0.004, 24.541], [1.914, 1.896, 25.915], [0.007, 1.907, 27.28], [0.027, 3.84, 17.543], [1.919, 3.86, 18.937], [1.892, 5.761, 20.32], [0.029, 5.745, 21.736], [0.005, 3.844, 23.096], [1.888, 3.838, 24.537], [1.917, 5.787, 25.91], [0.003, 5.776, 27.275], [3.837, 7.678, 17.581], [5.793, 0.004, 18.94], [5.765, 1.894, 20.366], [3.836, 1.886, 21.753], [3.834, 0.021, 23.165], [5.742, 0.0, 24.537], [5.768, 1.901, 25.92], [3.833, 1.936, 27.26], [3.811, 3.844, 17.547], [5.76, 3.836, 18.915], [5.791, 5.785, 20.342], [3.811, 5.799, 21.73], [3.839, 3.821, 23.116], [5.796, 3.842, 24.531], [5.765, 5.783, 25.915], [3.837, 5.745, 27.255], [0.004, 0.001, 28.65], [1.889, 7.662, 30.035], [1.917, 1.92, 31.418], [0.005, 1.936, 32.832], [0.027, 3.84, 28.618], [1.919, 3.86, 30.012], [1.892, 5.761, 31.396], [0.029, 5.745, 32.812], [3.837, 7.678, 28.656], [5.793, 0.004, 30.015], [5.765, 1.894, 31.441], [3.836, 1.886, 32.828], [3.811, 3.844, 28.622], [5.76, 3.836, 29.99], [5.791, 5.785, 31.417], [3.811, 5.799, 32.806]]}, "superlattice_after_relaxing": {"cell_A": [[7.682, 0.0, 0.0], [0.0, 7.682, 0.0], [0.0, 0.0, 33.505]], "symbols": ["Si", "Ge", "Ge", "Si", "Si", "Si", "Ge", "Si", "Ge", "Ge", "Si", "Si", "Ge", "Ge", "Si", "Ge", "Ge", "Si", "Ge", "Si", "Ge", "Si", "Ge", "Ge", "Ge", "Ge", "Si", "Ge", "Ge", "Si", "Si", "Ge", "Si", "Ge", "Ge", "Si", "Ge", "Ge", "Si", "Si", "Ge", "Si", "Ge", "Si", "Ge", "Ge", "Si", "Ge", "Si", "Si", "Ge", "Si", "Ge", "Si", "Si", "Si", "Si", "Si", "Si", "Si", "Si", "Ge", "Si", "Si", "Ge", "Si", "Ge", "Si", "Si", "Si", "Si", "Si", "Si", "Ge", "Ge", "Ge", "Ge", "Ge", "Si", "Si", "Si", "Si", "Ge", "Si", "Si", "Si", "Si", "Si", "Ge", "Si", "Ge", "Si", "Si", "Ge", "Ge", "Ge"], "positions_A": [[7.67, -0.006, 0.694], [1.884, 7.667, 2.131], [1.908, 1.911, 3.593], [7.67, 1.887, 4.98], [7.679, 7.663, 6.336], [1.887, 7.657, 7.723], [1.88, 1.875, 9.153], [7.669, 1.885, 10.578], [7.687, 3.844, 0.68], [1.907, 3.856, 2.159], [1.889, 5.77, 3.548], [7.673, 5.795, 4.912], [7.649, 3.857, 6.306], [1.908, 3.859, 7.753], [1.911, 5.797, 9.123], [7.671, 5.799, 10.523], [3.854, 7.696, 0.727], [5.795, 7.659, 2.098], [5.776, 1.874, 3.543], [3.855, 1.904, 4.946], [3.842, 0.012, 6.364], [5.793, 7.659, 7.724], [5.8, 1.911, 9.119], [3.85, 1.905, 10.553], [3.837, 3.825, 0.713], [5.776, 3.86, 2.147], [5.794, 5.801, 3.511], [3.85, 5.774, 4.89], [3.874, 3.824, 6.334], [5.775, 3.863, 7.751], [5.77, 5.77, 9.095], [3.849, 5.778, 10.492], [7.646, 0.013, 11.969], [1.884, 7.659, 13.371], [1.916, 1.915, 14.817], [7.689, 1.919, 16.224], [7.68, 3.827, 11.929], [1.907, 3.868, 13.394], [1.88, 5.771, 14.797], [7.683, 5.766, 16.19], [3.878, 7.664, 12.0], [5.797, 7.661, 13.4], [5.768, 1.897, 14.82], [3.835, 1.93, 16.208], [3.841, 3.86, 11.957], [5.773, 3.863, 13.398], [5.802, 5.784, 14.79], [3.84, 5.753, 16.145], [0.006, -0.003, 17.565], [1.882, 7.66, 18.965], [1.913, 1.921, 20.345], [0.006, 1.937, 21.764], [0.008, 7.679, 23.148], [1.942, 0.005, 24.544], [1.915, 1.896, 25.914], [0.008, 1.905, 27.274], [0.025, 3.847, 17.553], [1.92, 3.862, 18.94], [1.892, 5.761, 20.324], [0.03, 5.745, 21.741], [0.006, 3.845, 23.101], [1.889, 3.839, 24.539], [1.918, 5.788, 25.91], [0.004, 5.78, 27.273], [3.836, 7.693, 17.605], [5.801, 0.003, 18.943], [5.77, 1.893, 20.371], [3.836, 1.885, 21.752], [3.834, 0.023, 23.167], [5.741, 0.001, 24.539], [5.767, 1.901, 25.92], [3.833, 1.94, 27.259], [3.815, 3.833, 17.556], [5.76, 3.838, 18.925], [5.793, 5.788, 20.348], [3.811, 5.803, 21.734], [3.839, 3.821, 23.116], [5.796, 3.843, 24.533], [5.764, 5.784, 25.916], [3.837, 5.743, 27.255], [0.004, 0.004, 28.651], [1.895, 7.665, 30.029], [1.915, 1.919, 31.419], [0.003, 1.894, 32.834], [0.03, 3.84, 28.604], [1.908, 3.859, 30.01], [1.886, 5.763, 31.386], [0.028, 5.786, 32.809], [3.837, 7.68, 28.647], [5.787, 0.007, 30.01], [5.766, 1.898, 31.436], [3.838, 1.916, 32.821], [3.809, 3.844, 28.627], [5.771, 3.835, 29.979], [5.797, 5.784, 31.404], [3.812, 5.765, 32.779]]}, "run_times": ["r²SCAN+rVV10 relaxation of a strained layer in VASP, 2 runs (32 atoms): 845 to 1,274 s each on 16 vCPUs (AMD EPYC, Intel Xeon).", "r²SCAN and HSE06 levels of a strained layer in VASP, 2 runs (32 atoms): 1,173 to 2,419 s each on 16 vCPUs (AMD EPYC).", "r²SCAN levels of a strained layer, without and with spin–orbit coupling, in VASP, 2 runs (32 atoms): 397 to 833 s each on 16 vCPUs (AMD EPYC, Intel Xeon).", "r²SCAN relaxation of the superlattice in VASP (96 atoms): 745 s on 60 vCPUs (AMD EPYC)."]}